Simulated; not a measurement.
{"formula": "Co(ClO4)2", "space_group": "R-3", "property": "band gap", "method": {"name": "HSE06, without phonons or spin–orbit coupling", "program": "dft", "known_error": "In our tests on 44 magnetic insulators of 3d metals, HSE06 missed the measured gap, mostly an edge of absorption, by 0.7 eV on average, and was usually too wide."}, "notes": ["The least direct gap is taken within one spin.", "Excitations within a partly filled d shell can absorb light far below this gap.", "Coordinates of k are in the reciprocal axes of the conventional cell.", "The remaining notes are on the crystal's structure and ground state.", "r²SCAN+rVV10 can choose the wrong magnetic order, or give one to a crystal that really has none."], "caution": "The crystal's structure or ground state is in some doubt; see the notes after the results.", "values": {"band_gap_eV": 4.91, "gap_type": "indirect", "valence_top_at": "zone-boundary point k = (0, 0.5, 1)", "conduction_bottom_at": "zone-boundary point k = (0, 0, 1.5)", "least_direct_gap_eV": 4.99, "least_direct_gap_at": "zone-boundary point k = (0, 0.5, 1)"}, "structure": {"cell": {"a": 4.782, "c": 20.87}, "sites": [["Co", "3a", 0, 0, 0], ["Cl", "6c", 0, 0, 0.2506], ["O", "6c", 0, 0, 0.1832], ["O", "18f", 0.0122, 0.2928, 0.7247]], "relaxed_in": "r²SCAN+rVV10", "starting_structure": "a calculated one from the Materials Project"}, "ground_state": {"method": "r²SCAN+rVV10", "program": "dft", "energy_above_hull_meV_per_atom": 195, "band_gap_eV": 1.84, "magnetic_order": "ferromagnetic", "kind_of_order_is_decided_in_this_method": false}, "notes_on_the_results": {"notes": ["Both edges belong to the minority spin.", "The remaining notes are on the crystal's structure and ground state.", "The magnetic order is undecided, since the lowest states are too close to rank with confidence."]}, "run_times": {"this_property": ["HSE06 single point with band energies (11 atoms, 49 k-points, bands at 3 k-points, spin-polarised): 24 s on 16 vCPUs (AMD EPYC)."]}}